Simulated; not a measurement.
{"formula": "BiScO3", "space_group": "C2/c", "property": "point defect", "of": {"defect": "interstitial Bi"}, "method": {"name": "r²SCAN supercell at one k-point, searched from several starting structures in PBEsol, corrected for its size, and set against HSE06's band edges", "program": "VASP 6.6.1, with our DFT code for the band edges and the permittivity, and pydefect 0.10.1 for the correction", "known_error": "This sort of defect wasn't checked systematically, but donors' levels deeper than 0.1 eV were 0.4 eV from measured ones on average, and anion vacancies' 0.6 eV; formation energies were 0.5 eV off for Schottky and Frenkel pairs, nearly all in halides, and a like calculation of neutral oxygen vacancies was 0.8 eV off."}, "notes": ["Charges from +5 to −3 were calculated, in a supercell of 60 atoms whose images lie 9.9 Å apart. There, at one mean-value k-point, away from Γ, VASP relaxed 28 defect structures with PBEsol, and then, with r²SCAN, the best at each charge that the defect held. A relaxation stops, often at its first step in the second functional, once it is predicted to gain under 4 meV more in the first or 8 meV in the second, and that gain is counted. One that runs out of steps may have up to 50 meV left. The size correction (after Kumagai and Oba) uses a static permittivity of 22 to 55 by axis.", "The band edges are HSE06's, by our DFT code, 3.9 eV apart. Aligned by the mean electrostatic potential, HSE06's valence-band top lies 0.48 eV below r²SCAN's, and its conduction-band bottom 0.19 eV above r²SCAN's, whose gap is 3.21 eV with the supercell's settings. These values leave out spin–orbit coupling, which narrows the ground state's gap by 0.28 eV. Unless it is said below, a deep level stays put while those edges move, so its depth changes by that edge's shift.", "Each charge's spin was chosen in PBEsol, at a k-point that splits degenerate levels, so a higher one may be the true one. Only its likeliest places were calculated, so a lower one may have been missed. Only the nearest neighbours are listed, so longer bonds may be left out.", "The remaining notes are on the crystal's structure and ground state.", "With spin–orbit coupling a gap in r²SCAN is usually too narrow, so it needn't be nearer the real one than the gap without."], "caution": "Some of these results are doubtful; see the notes after them.", "structure": {"cell": {"a": 9.889, "b": 5.834, "c": 10.063, "beta": 108.47}, "sites": [["Bi", "8f", 0.1354, 0.1826, 0.6337], ["Sc", "4c", 0.25, 0.25, 0], ["Sc", "4e", 0, 0.2479, 0.25], ["O", "8f", 0.0809, 0.182, 0.082], ["O", "8f", 0.1474, 0.0317, 0.8344], ["O", "8f", 0.1602, 0.4642, 0.3673]], "relaxed_in": "r²SCAN", "starting_structure": "a calculated one from the Materials Project"}, "values": {"stable_charges": null, "transition_levels": null, "formation_energy_with_fermi_level_at_valence_band_top_eV": null, "formation_energy_with_fermi_level_in_mid_gap_eV": null}, "ground_state": {"method": "r²SCAN", "program": "our DFT code", "energy_above_hull_meV_per_atom": 25, "magnetic_order": "none"}, "notes_on_the_results": {"notes": ["The defect's levels aren't settled, since at a charge of +5 and −3 the whole cell rearranged. Started from the same rearrangement, the perfect supercell gains nothing that matters in PBEsol, so the rearrangement is the defect's own, and reaches too far for this cell.", "The study goes on without counting those runs of the defect, so none of the numbers below is settled. That leaves no calculated state at a charge of +5 and −3, though one there may be stable. It may lie far lower, so any formation energy below may be far too high, and any charge beyond those that were calculated is a guess. As the Fermi level rises through the gap, the defect's charge goes from +4 to +3, then +1, then −1, then −2. (+4/+3) lies 0.53 eV above the valence-band top and 3.36 eV below the conduction-band bottom. (+3/+1) lies 2.30 eV above the valence-band top and 1.59 eV below the conduction-band bottom. It takes more than one electron at once (negative U), and there the charge +2 lies 0.22 eV higher. (+1/−1) lies 3.10 eV above the valence-band top and 0.79 eV below the conduction-band bottom. It takes more than one electron at once (negative U), and there the charge 0 lies 0.31 eV higher. (−1/−2) lies 3.40 eV above the valence-band top and 0.49 eV below the conduction-band bottom.", "At a charge of +3, it has 4 O at 2.19 to 2.44 Å, and one Bi atom has moved 1.0 Å away from it. At a charge of +4, with one unpaired electron, it has 4 O at 2.13 to 2.30 Å, and one Bi atom has moved 1.1 Å away from it. At a charge of +1, it has 4 O at 2.25 to 2.40 Å, and 2 Bi atoms have moved 0.7 to 0.9 Å away from it. At a charge of −1, it has 2 O at 2.33 to 2.39 Å and 1 Sc at 2.79 Å, and one O atom has moved 1.2 Å away from it. At a charge of −2, with one unpaired electron and 47% of the atoms' spin on one Bi, it has 4 O at 2.60 to 3.06 Å, 2 Bi at 2.76 to 2.90 Å and 4 Sc at 2.82 to 3.05 Å, and 3 O atoms have moved 0.8 to 1.1 Å away from it.", "Formation energy, not settled: 4.22 eV with the Fermi level in mid-gap (−2.14 eV at the valence-band top and 4.82 eV at the conduction-band bottom), under the conditions of growth that favour the defect most, with a chemical potential, counted from the element at 0 K, of 0.00 eV for Bi, in equilibrium with elemental Bi. Under the conditions that favour it least, it costs 1.56 eV more. Where the energy is below zero, the defect would form until it had moved the Fermi level. These energies put the crystal 25 meV per atom above its competing phases of other formulas, which is within the functional's error, so it is taken as level with them, which narrows the chemical potentials' range or fixes them.", "At a charge of +1 the defect can capture a hole from the valence-band top, which frees 2.08 eV. Its luminescence isn't settled, since its levels aren't, so these numbers are only for information. The atoms then rearrange, by 44.4 amu^½ Å in mass-weighted distance, and give 0.62 eV to phonons, so the emission peaks at 1.47 eV. Of that relaxation, 0.24 eV is the correction for the cell's size, mostly for the ions' polarisation beyond it. The motion and its forces are only those within the cell. An atom moves by 1.5 Å or more, so that distance is too long if a like site lies nearer. By the forces that set off that motion, the phonons' mean energy is 40 meV, and so the Huang–Rhys factor is 15. That makes the band 0.37 eV wide at half its height in the cold, and 0.46 eV at 300 K. The two states' parabolas cross 0.87 eV up, which is the classical barrier to capture without light. Any error in HSE06's gap passes into these energies. This capture is at the level (+2/+1), 2.08 eV above the valence-band top and 1.81 eV below the conduction-band bottom. That isn't among the levels above, since the state at a charge of +2 misses being stable by 0.22 eV where it comes nearest. In that state, with one unpaired electron and 37% of the atoms' spin on one Bi, it has 4 O at 2.15 to 2.41 Å, and one Bi atom has moved 0.9 Å away from it.", "At a charge of +5, +3, +1, −1 and −3 at least one starting structure didn't settle, or rearranged the whole cell, and is left out.", "These further numbers aren't settled. States at a charge of +5 and −3 aren't counted, since the whole cell rearranged. If they are counted, then by r²SCAN's own states, at +5, +4, +3, +2, +1, 0, −1, −2 and −3, (+5/+3) lies 0.98 eV above the valence-band top, and (−1/−3) lies 0.69 eV below the conduction-band bottom.", "The remaining notes are on the crystal's structure and ground state.", "The crystal's relaxation began in space group Cc with 20 atoms in the primitive cell, and ended within 0.03 Å of the higher symmetry of space group C2/c.", "Without spin–orbit coupling, a wide gap in r²SCAN of an oxide of Bi is typically within about 10% of the measured edge of absorption."]}, "run_times": {"this_property": ["Our DFT code, r²SCAN single point (20 atoms, 32 k-points): 11 s on 4 vCPUs (AMD EPYC).", "Our DFT code, r²SCAN single point (20 atoms, 192 k-points): 18 s on 16 vCPUs (AMD EPYC).", "Our DFT code, HSE06 single point with band energies (20 atoms, 24 k-points, bands at 1 k-point): 76 s on 16 vCPUs (AMD EPYC).", "Our DFT code, r²SCAN single point with band energies (20 atoms, 64 k-points, bands at 4 k-points): 17 s on 4 vCPUs (AMD EPYC).", "Our DFT code, r²SCAN DFPT Γ-point phonons, permittivity and Born charges with their ground state (20 atoms, 32 k-points, further k-points of its own for the field's response): 2.5 min on 4 vCPUs (AMD EPYC 9R45).", "Our DFT code, r²SCAN DFPT Γ-point phonons with their ground state (20 atoms, 147 k-points): 7 s on one H100 GPU.", "pydefect, finite-size charge corrections, 37 runs: 2 to 3 s each on 4 vCPUs, summing to 96 s.", "Its runs, timed or not, include those on the perfect crystal, and any on an element, but not those behind its hull of competing phases."]}}